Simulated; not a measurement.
{"formula": "MgHg3Se4", "space_group": "P-43m", "property": "spin–orbit splittings at the band edges", "method": {"name": "r²SCAN with spin–orbit coupling", "program": "dft", "known_error": "In our tests on 11 semiconductors with no atom heavier than tellurium, r²SCAN's split-off energies were typically 5% under the measured ones (in Carrier and Wei, arXiv:cond-mat/0403409), while its gaps are usually too narrow, and its spin splittings have had only one test against measurement (Sakano et al., arXiv:1205.3005)."}, "notes": ["The bands, and so the gap, were made self-consistent with spin–orbit coupling, with no atom moved.", "Coordinates of k are in the reciprocal axes of the conventional cell.", "The remaining notes are on the crystal's structure and ground state.", "The ground state's two gaps alone don't show whether spin–orbit coupling has inverted the bands."], "caution": "Some of these results are doubtful; see the notes after them.", "values": {"r²SCAN_gap_without_the_coupling_eV": 0.33, "r²SCAN_gap_with_the_coupling_eV": 0.23, "valence_top_at": "near k = (0.02, 0.02, 0.02)", "conduction_bottom_at": "Γ", "valence_split_off_energy_eV": 0.27, "valence_spin_splitting_meV": 11, "conduction_spin_splitting_meV": 0, "conduction_spin_splitting_coefficient_α_eV_Å": "under 0.05"}, "structure": {"cell": {"a": 6.089}, "sites": [["Mg", "1a", 0, 0, 0], ["Hg", "3c", 0, 0.5, 0.5], ["Se", "4e", 0.2437, 0.2437, 0.2437]], "relaxed_in": "r²SCAN+rVV10", "starting_structure": "a calculated one, made by putting other elements into a structure from the Materials Project or the Crystallography Open Database and relaxing it with the learned potential PET-OMat"}, "ground_state": {"method": "r²SCAN+rVV10", "program": "dft", "energy_above_hull_meV_per_atom": 37, "magnetic_order": "none"}, "notes_on_the_results": {"notes": ["In so narrow a gap the coupling may have inverted the bands, which this calculation doesn't check.", "Without the coupling, the valence edge at Γ is a threefold level. With it, the edge there is fourfold, counting spins, and a twofold level lies 269 meV lower, which is the split-off energy.", "Without the coupling, the conduction edge isn't a threefold level that lies clear of the other bands, so it gets no split-off energy.", "Spins at the valence edge: the band's two branches lie 11 meV apart. The edge lies 0.037 Å⁻¹ from Γ, where time reversal makes them meet, and 2.3 meV higher than the band there. At Γ the level is fourfold, or nearly, so no one linear coefficient describes it. In the directions that were tried, a step of 0.004 Å⁻¹ parts the two levels nearest the gap as an α of up to 0.14 eV Å would, which doesn't count.", "Spins at the conduction edge: the band's two branches lie within 1 meV of each other. Near Γ they have no splitting that is linear in k, or one with a coefficient under 0.05 eV Å.", "The remaining notes are on the crystal's structure and ground state.", "In r²SCAN+rVV10, a gap as narrow as this crystal's is often half the real one, or less."]}, "run_times": {"this_property": ["r²SCAN single point, 2 runs (8 atoms): 5 s (54 k-points) and 7 s (256 k-points) on 4 vCPUs (AMD EPYC).", "r²SCAN single point with band energies, 3 runs (8 atoms, 5×5×5 k-mesh): from 6 s (bands at 2 k-points) to 10 s (bands at 36 k-points) on 4 vCPUs (AMD EPYC), summing to 25 s.", "r²SCAN+SOC single point with band energies (8 atoms, 5×5×5 k-mesh, with a search for the band edges over many further k-points): 22 s on 16 vCPUs (AMD EPYC).", "Together these used 8.3 vCPU-minutes."]}}